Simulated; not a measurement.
{"material": "amorphous SiO₂/largely crystalline HfO₂ with an oxide layer of 75% Ge and 25% Pa", "family": "dipole layers between amorphous silica and largely crystalline hafnia", "design": {"dopant": "Pa", "codopant": "Ge", "share": 75}, "added_cations_1e14_per_cm2": {"Ge": 5.44, "Pa": 1.81}, "method": "Learned potentials made this structure. NEP89 quenched the two films, and PET-MAD relaxed them, and then, with every mass set to 25 u, melted the middle of the stack at 5000 K, held it at 3200 K for 4.5 ps, cooled it to 1400 K in 9 ps and then to 100 K, and relaxed it. r²SCAN at 500 eV (PAW, Γ point, dipole correction) then relaxed it for up to 12 steps, towards 0.12 eV/Å. Atoms tagged 0 stayed where the potentials put them, and those tagged 2 moved as one body. The undoped stacks' and crystalline oxides' values were calculated beforehand in the DFT code, with the same PAW files. A threshold shift is the vacuum step of a blank, which is the same stack with a layer of HfO₂, less this stack's.", "check_against_measurements": "This method missed its check: for six elements, differences between mean shifts were 0.32 V off, where 0.25 was allowed and predicting no change gives 0.44. That supports a large change's direction, and not its size. The other quantities are unchecked. No measured shift was compared for Ge. No measured shift was compared for Pa.", "limits": "There is no silicon channel, gate metal or fixed charge, and the layer was put at the interface by hand. The potentials have no explicit long-range electrostatics. PET-MAD's energies favour large dipoles more than r²SCAN's do, so it probably exaggerates differences between layers. The slab's free faces can set its gap. The melt's height is fixed by an assumed volume for each oxide, which the added thickness mostly repeats.", "note": "This is one small glass. Its step scatters from glass to glass by 0.6 to 1.2 V, depending on the layer, so only the mean of many is a prediction. A state's shares are as the DFT code divides it among the atoms, and another division would give other shares.", "zero_of_the_shifts": "The blank only adds HfO₂ to HfO₂, which should shift nothing, yet its vacuum step lies 0.26 ± 0.05 V from that of the stack with no layer, for an unknown cause. So the zero of these shifts is unsure by about that much, and those from the blank were mostly more negative than the measured ones. This layer's mean shift is negative from the blank and positive from the stack with no layer, so the calculation doesn't show which way it moves a threshold.", "threshold_shift_of_all_cells_V": {"mean": -0.126, "standard_error": 0.066, "cells": 125, "mean_from_the_stack_with_no_layer": 0.135}, "r2SCAN": {"vacuum_step_hafnia_less_silica_eV": -1.458, "slab_gap_eV": 3.018, "highest_filled_state_shares": {"Si": 0.0, "O": 0.95, "Hf": 0.05, "Ge": 0.0, "Pa": 0.0}, "lowest_empty_state_shares": {"Si": 0.0, "O": 0.1, "Hf": 0.0, "Ge": 0.0, "Pa": 0.89}, "threshold_shift_V": -0.143, "largest_force_left_eV_per_angstrom": 0.056, "dopants": {"Ge": {"effective_coordination_number": 4.22, "oxygen_bond_angstrom": 1.77, "share_of_its_oxygens_on_Si": 0.32, "share_of_its_oxygens_on_Hf": 0.32}, "Pa": {"effective_coordination_number": 4.15, "oxygen_bond_angstrom": 2.101, "share_of_its_oxygens_on_Si": 0.1, "share_of_its_oxygens_on_Hf": 0.5}}, "Si_O_Si_bridges": 43, "oxygens_on_one_Si": 10, "O_O_bonds": 0}, "structure_from_the_learned_potentials": {"cell_angstrom": [10.5, 10.5, 29.0], "elements": "Si Si Si Si O Si O O O O O O O O Si O Si O O O O Si Si O Si O Si Si O Si O Si O O Si O O Si Si O Si O O O Si O Si O O O O O O O O Si O O O Si O O O O O O Si O O O Si O O O O Hf Hf Hf O O Hf O Hf O Hf O O Hf O O Hf Hf O O Hf Hf O O Hf Hf O O O O Hf O O Hf O Hf O O Hf O O O O O O O Hf O O O O Hf Hf O O O O O Hf Hf O O O O O O O O Hf Hf O O O Ge O Ge O O O Ge O Ge Ge O Pa O Ge O O O O Pa O O O", "tags": "1011010101001010100110011001000000101001000111001101111100101101010111101222222221111221111221211111112211122121212122121112112122111222121222221111111111111111111111111", "positions_angstrom": [[5.684, 10.172, 11.407], [0.029, 0.477, 6.115], [3.717, 1.84, 11.614], [1.334, 1.198, 9.752], [0.359, 4.674, 5.476], [9.532, 2.712, 10.874], [9.82, 3.483, 7.498], [9.376, 1.234, 11.545], [0.684, 6.24, 7.686], [7.105, 0.293, 11.762], [0.181, 1.954, 5.464], [3.672, 9.9, 7.767], [10.066, 7.586, 9.955], [10.15, 7.222, 5.487], [4.359, 3.948, 9.398], [7.643, 7.976, 5.565], [10.278, 6.225, 9.049], [6.54, 6.491, 7.363], [8.519, 3.264, 5.195], [5.316, 10.339, 9.831], [1.094, 8.574, 11.878], [5.299, 6.483, 8.375], [2.772, 0.63, 7.166], [5.257, 3.225, 15.338], [8.559, 10.382, 11.242], [7.267, 3.893, 7.417], [9.726, 9.904, 8.636], [1.539, 2.506, 16.652], [4.418, 3.445, 7.866], [9.18, 8.419, 5.991], [9.658, 9.838, 5.316], [4.358, 3.107, 6.296], [4.987, 6.878, 5.284], [2.139, 1.494, 8.394], [1.996, 5.137, 10.79], [1.559, 10.446, 6.324], [3.354, 8.402, 12.962], [0.732, 6.16, 6.056], [6.57, 6.749, 5.774], [5.171, 7.957, 8.975], [3.713, 6.039, 5.947], [9.44, 8.628, 7.61], [3.912, 6.239, 7.551], [4.564, 2.799, 10.574], [4.286, 9.286, 9.149], [2.672, 6.583, 11.099], [8.556, 4.02, 8.372], [9.779, 0.637, 7.56], [4.585, 0.566, 12.195], [9.092, 9.029, 11.969], [2.232, 6.563, 5.554], [0.42, 2.491, 10.062], [5.37, 5.252, 9.464], [5.75, 8.612, 11.857], [8.435, 3.139, 9.732], [10.168, 7.869, 11.586], [7.074, 5.351, 5.124], [8.817, 5.601, 8.695], [1.893, 4.307, 12.132], [9.993, 3.36, 5.887], [0.535, 5.277, 10.11], [2.427, 1.132, 10.935], [3.708, 4.437, 5.599], [0.561, 10.251, 9.546], [3.584, 1.677, 6.207], [7.162, 5.8, 16.926], [7.146, 3.866, 5.793], [2.856, 4.435, 9.636], [3.144, 8.978, 10.262], [8.483, 10.059, 9.646], [2.594, 8.127, 11.522], [5.812, 2.971, 5.562], [9.023, 4.365, 18.721], [0.687, 6.659, 23.823], [7.69, 6.659, 23.816], [4.19, 0.04, 22.345], [5.939, 2.705, 23.446], [7.689, 0.042, 22.347], [5.939, 4.175, 22.053], [9.441, 6.704, 21.86], [9.438, 2.704, 23.452], [6.265, 9.34, 17.269], [8.657, 6.648, 15.859], [4.934, 7.971, 19.286], [4.322, 8.803, 17.349], [5.94, 6.703, 21.86], [9.44, 4.175, 22.062], [6.863, 4.599, 18.6], [3.896, 5.669, 20.248], [2.741, 9.163, 18.701], [1.091, 7.845, 17.332], [7.69, 5.29, 22.343], [7.685, 3.852, 23.873], [0.597, 7.915, 19.441], [0.69, 5.292, 22.348], [9.091, 2.625, 17.786], [7.417, 10.047, 20.251], [0.709, 0.123, 20.216], [3.136, 4.453, 18.786], [2.512, 0.83, 19.497], [7.393, 3.066, 16.928], [10.432, 2.43, 16.44], [2.436, 1.456, 21.863], [2.438, 9.428, 22.062], [9.571, 9.773, 19.353], [6.89, 2.96, 19.699], [8.481, 8.025, 19.285], [0.687, 0.042, 22.349], [5.941, 1.452, 21.863], [6.638, 7.953, 20.186], [2.435, 6.706, 21.865], [1.948, 3.927, 17.277], [4.189, 5.291, 22.344], [2.479, 6.522, 18.139], [4.191, 6.657, 23.818], [10.323, 7.991, 15.526], [9.438, 9.427, 22.057], [4.19, 3.85, 23.871], [4.367, 0.258, 20.212], [5.94, 9.424, 22.056], [6.17, 1.156, 19.674], [7.554, 8.093, 15.129], [7.448, 5.922, 20.071], [0.688, 1.41, 23.824], [4.602, 7.068, 16.425], [9.694, 6.226, 19.488], [2.439, 2.704, 23.449], [10.042, 6.471, 17.476], [7.688, 9.101, 23.873], [0.686, 9.102, 23.874], [1.871, 1.278, 17.67], [0.846, 10.437, 14.741], [2.704, 7.387, 19.889], [2.438, 7.954, 23.45], [4.19, 9.099, 23.872], [0.689, 3.852, 23.876], [0.838, 5.419, 20.232], [7.689, 1.409, 23.822], [9.417, 3.79, 12.054], [4.188, 1.408, 23.818], [2.439, 4.177, 22.06], [9.438, 1.455, 21.866], [5.939, 7.953, 23.446], [9.438, 7.953, 23.446], [5.18, 9.174, 14.641], [8.751, 0.948, 18.682], [4.938, 4.521, 17.878], [9.93, 4.935, 13.257], [5.476, 1.487, 17.881], [2.285, 3.701, 13.832], [2.279, 2.284, 15.21], [3.274, 4.91, 14.609], [10.06, 6.519, 12.454], [6.033, 2.035, 16.329], [3.292, 2.407, 13.061], [5.088, 7.979, 13.356], [10.064, 9.735, 15.698], [2.509, 8.656, 16.032], [2.946, 10.411, 14.757], [3.153, 2.702, 19.579], [6.866, 9.654, 15.626], [5.532, 6.374, 13.692], [8.538, 10.48, 15.648], [6.32, 0.806, 15.157], [8.711, 5.308, 14.454], [5.084, 5.307, 15.6], [0.631, 4.22, 14.302], [10.447, 9.603, 17.492], [3.964, 0.152, 16.386]]}, "structure_after_r2SCAN": {"cell_angstrom": [10.5, 10.5, 29.0], "elements": "Si Si Si Si O Si O O O O O O O O Si O Si O O O O Si Si O Si O Si Si O Si O Si O O Si O O Si Si O Si O O O Si O Si O O O O O O O O Si O O O Si O O O O O O Si O O O Si O O O O Hf Hf Hf O O Hf O Hf O Hf O O Hf O O Hf Hf O O Hf Hf O O Hf Hf O O O O Hf O O Hf O Hf O O Hf O O O O O O O Hf O O O O Hf Hf O O O O O Hf Hf O O O O O O O O Hf Hf O O O Ge O Ge O O O Ge O Ge Ge O Pa O Ge O O O O Pa O O O", "tags": "1011010101001010100110011001000000101001000111001101111100101101010111101222222221111221111221211111112211122121212122121112112122111222121222221111111111111111111111111", "positions_angstrom": [[5.662, 10.284, 11.365], [0.029, 0.477, 6.115], [3.655, 1.906, 11.602], [1.305, 1.22, 9.74], [0.359, 4.674, 5.476], [9.514, 2.744, 10.866], [9.82, 3.483, 7.498], [9.388, 1.268, 11.547], [0.684, 6.24, 7.686], [7.08, 0.423, 11.691], [0.181, 1.954, 5.464], [3.672, 9.9, 7.767], [10.044, 7.644, 9.903], [10.15, 7.222, 5.487], [4.329, 3.993, 9.374], [7.643, 7.976, 5.565], [10.26, 6.256, 9.033], [6.54, 6.491, 7.363], [8.519, 3.264, 5.195], [5.272, 10.387, 9.797], [1.044, 8.633, 11.824], [5.299, 6.483, 8.375], [2.772, 0.63, 7.166], [4.952, 3.428, 15.223], [8.532, 10.45, 11.211], [7.267, 3.893, 7.417], [9.726, 9.904, 8.636], [1.347, 2.766, 16.543], [4.418, 3.445, 7.866], [9.18, 8.419, 5.991], [9.658, 9.838, 5.316], [4.358, 3.107, 6.296], [4.987, 6.878, 5.284], [2.139, 1.494, 8.394], [1.972, 5.168, 10.743], [1.559, 10.446, 6.324], [3.293, 8.524, 12.906], [0.732, 6.16, 6.056], [6.57, 6.749, 5.774], [5.177, 7.962, 8.982], [3.713, 6.039, 5.947], [9.44, 8.628, 7.61], [3.912, 6.239, 7.551], [4.49, 2.867, 10.576], [4.278, 9.284, 9.141], [2.621, 6.599, 11.153], [8.556, 4.02, 8.372], [9.779, 0.637, 7.56], [4.549, 0.647, 12.167], [9.037, 9.089, 11.938], [2.232, 6.563, 5.554], [0.394, 2.519, 10.034], [5.376, 5.262, 9.467], [5.74, 8.744, 11.851], [8.408, 3.14, 9.725], [10.116, 7.941, 11.531], [7.074, 5.351, 5.124], [8.817, 5.601, 8.695], [1.901, 4.209, 12.002], [9.993, 3.36, 5.887], [0.5, 5.319, 10.109], [2.379, 1.155, 10.946], [3.708, 4.437, 5.599], [0.548, 10.267, 9.549], [3.584, 1.677, 6.207], [6.999, 6.1, 16.741], [7.146, 3.866, 5.793], [2.836, 4.534, 9.555], [3.107, 8.968, 10.214], [8.468, 10.106, 9.622], [2.54, 8.163, 11.496], [5.812, 2.971, 5.562], [8.854, 4.671, 18.498], [0.554, 6.968, 23.616], [7.558, 6.968, 23.609], [4.057, 0.349, 22.138], [5.806, 3.014, 23.239], [7.557, 0.351, 22.14], [5.806, 4.484, 21.846], [9.309, 7.013, 21.653], [9.306, 3.013, 23.246], [6.152, 9.625, 17.091], [8.51, 6.934, 15.674], [4.833, 8.247, 19.05], [4.204, 9.067, 17.108], [5.808, 7.012, 21.653], [9.307, 4.485, 21.855], [6.692, 4.926, 18.426], [3.76, 5.974, 20.048], [2.635, 9.443, 18.501], [0.947, 8.14, 17.125], [7.557, 5.599, 22.136], [7.553, 4.161, 23.666], [0.45, 8.22, 19.232], [0.557, 5.601, 22.142], [8.858, 2.913, 17.592], [7.289, 10.32, 20.064], [0.565, 0.426, 20.013], [2.958, 4.736, 18.63], [2.394, 1.106, 19.332], [7.185, 3.361, 16.69], [10.247, 2.666, 16.307], [2.303, 1.765, 21.656], [2.306, 9.737, 21.855], [9.423, 10.075, 19.157], [6.76, 3.261, 19.475], [8.353, 8.319, 19.09], [0.555, 0.351, 22.142], [5.808, 1.761, 21.656], [6.502, 8.261, 19.988], [2.303, 7.016, 21.658], [1.756, 4.196, 17.135], [4.057, 5.6, 22.137], [2.301, 6.804, 17.944], [4.058, 6.966, 23.612], [10.172, 8.286, 15.322], [9.306, 9.736, 21.85], [4.057, 4.159, 23.664], [4.258, 0.547, 20.016], [5.807, 9.734, 21.849], [6.071, 1.442, 19.464], [7.419, 8.381, 14.913], [7.313, 6.221, 19.888], [0.556, 1.719, 23.617], [4.401, 7.29, 16.247], [9.544, 6.517, 19.28], [2.306, 3.013, 23.242], [9.878, 6.783, 17.275], [7.555, 9.41, 23.666], [0.553, 9.411, 23.667], [1.708, 1.54, 17.535], [0.713, 10.741, 14.544], [2.543, 7.684, 19.679], [2.305, 8.264, 23.243], [4.057, 9.408, 23.666], [0.557, 4.161, 23.669], [0.713, 5.724, 20.015], [7.557, 1.718, 23.616], [9.359, 3.842, 12.025], [4.056, 1.717, 23.611], [2.307, 4.486, 21.853], [9.306, 1.764, 21.659], [5.807, 8.262, 23.239], [9.306, 8.262, 23.239], [5.034, 9.391, 14.6], [8.521, 1.239, 18.503], [4.766, 4.81, 17.707], [9.804, 5.044, 13.198], [5.317, 1.741, 17.704], [2.205, 3.83, 13.752], [2.116, 2.506, 15.124], [3.161, 5.133, 14.412], [9.995, 6.593, 12.38], [5.837, 2.274, 16.141], [3.217, 2.415, 13.08], [5.013, 8.173, 13.332], [9.931, 10.036, 15.497], [2.363, 8.994, 15.842], [2.811, 10.724, 14.565], [3.029, 2.986, 19.399], [6.745, 9.94, 15.448], [5.462, 6.56, 13.625], [8.402, 10.772, 15.482], [6.189, 1.081, 14.953], [8.594, 5.49, 14.371], [4.936, 5.515, 15.465], [0.569, 4.425, 14.197], [10.298, 9.906, 17.293], [3.817, 0.464, 16.182]]}, "run_times": ["melt and quench of 2 cells with the learned potential PET-MAD, 64 runs (169 atoms): 3,075 to 6,263 s each on 4 vCPUs (AMD EPYC, Intel Xeon).", "r²SCAN relaxation, 128 runs (169 atoms): 196 to 2,552 s each on 16 vCPUs (AMD EPYC, Intel Xeon).", "HSE06 single point, 4 runs (169 atoms): 433 to 587 s each on 16 vCPUs (AMD EPYC)."]}